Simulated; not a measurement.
{"formula": "ScMgCoPt", "space_group": "F-43m", "property": "relaxed structure and formation energy", "method": {"name": "r²SCAN", "program": "dft", "known_error": "On magnetic metals in our tests, it missed measured formation enthalpies by 0.08 eV per atom and volumes by 2% on average. Its competing phases and elements may have used any of our builds. Put on one zero, their energies agreed within 0.13 meV per atom in nine of ten, but about one magnetic run in fifty ended in another state."}, "notes": ["A learned potential took the relaxation's first steps, and DFT finished it. No distortion of lower symmetry was looked for, except any that an order of spins or orbitals brings, so the crystal may be unstable against one.", "The values with spin–orbit coupling rest on a further run, with no atom moved and the spins started along c. All the others leave it out.", "The hull is built from a list of measured and predicted phases of these elements, in the same method. Most of those were relaxed by a learned potential and then loosely by DFT, which in a few left the potential's cell as it was.", "In our tests the cohesive energies of 22 transition metals missed by 0.4 eV per atom on average, and a compound carries its elements' errors in proportion.", "The states at the Fermi level are averaged over about 0.1 eV.", "Our list of phases has no other structure of this formula, so none was compared.", "r²SCAN puts the magnetic metals Cr, Fe and Co too low in energy beside many of their compounds, so one that has been made can seem unstable, most of all where that element is among its competing phases. In our tests, the formation energies of CoSb, Co₂P, Zr₂Co, HfCo₂, FeGe, FeSi and Cr₃Si lay about 0.1 to 0.2 eV per atom above measured ones, but those of Pt's alloys with Cr or Fe (CrPt₃, FePt, FePt₃ and Fe₃Pt) lay about as far below.", "r²SCAN can give a metal moments that are too large, or that the real one lacks, and can choose the wrong order."], "caution": "Some of these results are doubtful; see the notes after them.", "structure": {"cell": {"a": 6.331}, "sites": [["Sc", "4a", 0, 0, 0], ["Mg", "4b", 0.5, 0.5, 0.5], ["Co", "4c", 0.25, 0.25, 0.25], ["Pt", "4d", 0.75, 0.75, 0.75]], "relaxed_in": "r²SCAN", "before_relaxation": {"source": "a calculated one from the Alexandria database", "space_group": "F-43m", "cell": {"a": 6.318}, "sites": [["Sc", "4a", 0, 0, 0], ["Mg", "4b", 0.5, 0.5, 0.5], ["Co", "4c", 0.25, 0.25, 0.25], ["Pt", "4d", 0.75, 0.75, 0.75]]}}, "values": {"formation_energy_eV_per_atom": -0.642, "energy_above_hull_meV_per_atom": 73, "cohesive_energy_eV_per_atom": 4.68, "band_gap_eV": 0.0, "states_at_fermi_level_per_eV_per_atom": 0.35, "unenhanced_sommerfeld_coefficient_mJ_per_K2_per_mol_of_atoms": 0.82, "density_g_per_cm3": 8.46, "volume_Å3_per_atom": 15.86, "magnetic_order": "antiferromagnetic", "kind_of_order_is_decided_in_this_method": true, "net_moment_μB_per_formula_unit": 0.0, "formation_energy_with_spin_orbit_eV_per_atom": -0.633, "band_gap_with_spin_orbit_eV": 0.0, "states_at_fermi_level_with_spin_orbit_per_eV_per_atom": 0.38, "dimensions_of_bonding": 3, "is_polar": false, "nearest_neighbours_Å": {"Mg–Co": 2.74, "Sc–Pt": 2.74}, "neighbours": {"Sc": "4 Pt at 2.74 Å, 4 Co at 2.74 Å and 6 Mg at 3.17 Å", "Mg": "4 Co at 2.74 Å, 4 Pt at 2.74 Å and 6 Sc at 3.17 Å", "Co": "4 Mg at 2.74 Å, 4 Sc at 2.74 Å and 6 Pt at 3.17 Å", "Pt": "4 Sc at 2.74 Å, 4 Mg at 2.74 Å and 6 Co at 3.17 Å"}, "lowest_mixture_of_other_formulas": [{"formula": "Mg3Pt", "space_group": "P6_3cm", "share_of_atoms": 0.333, "formation_energy_eV_per_atom": -0.62, "structure_is_from": "the Materials Project"}, {"formula": "ScPt", "space_group": "Cmcm", "share_of_atoms": 0.333, "formation_energy_eV_per_atom": -1.32, "structure_is_from": "OQMD"}, {"formula": "ScCo2", "space_group": "Fd-3m", "share_of_atoms": 0.25, "formation_energy_eV_per_atom": -0.275, "structure_is_from": "the Materials Project"}, {"formula": "Co", "share_of_atoms": 0.083}], "energy_above_that_mixture_meV_per_atom": 73}, "notes_on_the_results": {"notes": ["The formation energy is relative to hcp Sc (ferromagnetic in r²SCAN, unlike the real metal; the moments lower that metal by about 40 meV per Sc atom), hcp Mg, ferromagnetic fcc Co (lower in r²SCAN than its usual form) and fcc Pt.", "The ScPt in the mixture lies 15 meV per atom below a measured form, which is in space group Pm-3m (COD 1523662).", "In its magnetic order, a distortion strains the crystal by up to 1.3%, which is averaged out in the structure that is given."]}, "run_times": {"relaxation_and_ground_state": ["The learned potential PET-OMat, first guess at the structure, which DFT may not use (4 atoms): 8 s on 4 vCPUs (AMD EPYC).", "r²SCAN single point, 6 runs: from 5 s (4 atoms, 5×5×5 k-mesh, spin-polarised) to 28 s (8 atoms, 512 k-points, spin-polarised, light settings) on 4 vCPUs, summing to 73 s.", "r²SCAN single point, 4 runs (spin-polarised): from 7 s (16 atoms, 256 k-points, light settings) to 43 s (16 atoms, 864 k-points) on 16 vCPUs, summing to 1.8 min.", "r²SCAN relaxation (4 atoms, 9×9×9 k-mesh, spin-polarised, 5 steps): 10 s on 4 vCPUs (AMD EPYC).", "r²SCAN relaxation, 3 runs (spin-polarised): from 17 s (4 atoms, 15×15×15 k-mesh, 4 steps) to 39 s (16 atoms, 147 k-points, 5 steps) on 16 vCPUs (Intel Xeon), summing to 93 s.", "r²SCAN single point with band energies (16 atoms, 864 k-points, bands at 100 k-points, spin-polarised): 2.2 min on 16 vCPUs (Intel Xeon).", "r²SCAN single point with density of states (16 atoms, 75 k-points, 600-point k-mesh for the density of states, spin-polarised): 24 s on 16 vCPUs (Intel Xeon).", "r²SCAN+SOC single point with density of states (16 atoms, 75 k-points, 600-point k-mesh for the density of states): 53 s on 16 vCPUs (Intel Xeon).", "Together these used 1.9 vCPU-hours."]}}